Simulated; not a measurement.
{"formula": "Se", "space_group": "C2/m", "property": "refractive index and optical absorption", "method": {"name": "r²SCAN+rVV10 by independent particles, moved to HSE06's gap, without excitons, local fields, phonons or spin–orbit coupling", "program": "dft", "known_error": "In our tests on 54 crystals with direct gaps over 1.2 eV, it missed the refractive index measured below the gap by 3% on average, while Abbe numbers were about a quarter too high, and absorption near the edge was often only half the measured."}, "notes": ["Local fields would lower the index and the absorption most for light polarised perpendicular to its layers. In our tests on four layered semiconductors, that index less the one within the layers was 0.2 to 0.6 too high, so a large birefringence may be half the real one, and a small one many times too small or of the wrong sign.", "Coordinates of k are in the reciprocal axes of the conventional cell."], "caution": "The crystal's structure or ground state is in some doubt; see the notes after the results.", "structure": {"cell": {"a": 8.136, "b": 3.72, "c": 5.059, "beta": 92.78}, "sites": [["Se", "2a", 0, 0, 0], ["Se", "4i", 0.395, 0, 0.3303]], "relaxed_in": "r²SCAN+rVV10", "starting_structure": "a calculated one from the Alexandria database"}, "values": {"refractive_index_at_long_wavelengths": 4.9, "electronic_permittivity": 24.0, "refractive_index_at_589_nm": 3.81, "refractive_index_at_589_nm_by_polarisation": {"at 30° from c": 4.3, "along b": 4.13, "at 33° from a": 3.46}, "birefringence_at_long_wavelengths": 2.703, "birefringence_at_589_nm": 0.836, "abbe_number": null, "onset_of_direct_absorption_at_1_per_μm_eV": 1.16, "onset_above_band_gap_eV": 0.32, "onset_of_direct_absorption_at_10_per_μm_eV": 1.24, "direct_absorption_at_589_nm_per_μm": 67, "efficiency_of_an_ideal_solar_cell_0.5_μm_thick_by_direct_absorption_percent": 21.3}, "measured": ["Measured on Se (amorphous): electronic permittivity 6.6 (298 K).", "Measured on Se (amorphous): electronic permittivity 5.95 (square of refractive index).", "Measured on Se (amorphous, glassy): refractive index 2.94 (at 400 nm).", "Measured on Se (P3121): refractive index 3 (at 589 nm, in the basal plane, uniaxial form).", "Measured on Se (trigonal, P3121): refractive index 3 (single crystal, at 589 nm, in the basal plane).", "Measured on Se (amorphous, glassy): refractive index 2.78 (at 589.3 nm).", "Measured on Se (hexagonal, P3121): refractive index 2.9 (at 4000 nm, in the basal plane).", "Measured on Se (trigonal, P3121): size of the birefringence 1.04."], "ground_state": {"method": "r²SCAN+rVV10", "program": "dft", "energy_above_hull_meV_per_atom": 86, "magnetic_order": "none"}, "notes_on_the_results": {"notes": ["Every transition is moved up by 0.35 eV, which makes the least direct gap 1.14 eV, as in HSE06. The band gap in HSE06 is 0.84 eV, and without phonons nothing is absorbed between the two.", "The transition across r²SCAN+rVV10's least direct gap, at the zone-boundary point k = (1, 0, 0), is allowed: its Kane energy 2|p|²/m is 5.73 eV, as a mean over polarisations. That is summed over the 2 transitions within about 0.03 eV of the lowest.", "Some polarisation reaches 1 per μm at 1.15 eV, and at 1.43 eV all of them do, a spread of 0.28 eV. The first polarisation lies along b and the last at 21° from a, 90° apart.", "Up to 8 eV, the mean ε₂, smoothed by 0.1 eV, has a peak of 40 at 1.5 eV.", "Light of 589 nm lies above the direct gap, so the index there is the real part of a complex one, which we haven't tested and which can change fast with the wavelength. The mean index doesn't rise from 656 nm to 486, where it is 4.60 and 3.65, so it has no Abbe number.", "Sunlight (AM1.5G) offers 52.4 mA/cm² above the band gap of 0.84 eV, of which a film 500 nm thick on a mirror, with no reflection at its front, absorbs 42.0 by direct transitions. With only the radiative loss of a perfect absorber with that gap, a film's efficiency would be 21.3%.", "The onsets share the error of HSE06's gap. In our tests on 27 semiconductors to which it gave under 1 eV, HSE06 missed the measured gap by 0.2 eV on average.", "The remaining notes are on the crystal's structure and ground state.", "Another structure of this formula, a measured one (COD 9008579) in space group P3_221, whose strongest bonds, judged by their lengths, form chains, lies 86 meV per atom below the crystal.", "At its size, the gap in r²SCAN+rVV10 is typically 20 to 40% too narrow, by our tests, and can be under half the real one."]}, "run_times": {"this_property": ["HSE06 single point with band energies (3 atoms, 243 k-points, bands at 11 k-points): 13 s on 16 vCPUs (AMD EPYC).", "r²SCAN+rVV10 single point with independent-particle optics (3 atoms, 480 k-points, 240-point k-mesh for the optics, 39 bands, k·p interpolation between the k-points): 21 s on 4 vCPUs (AMD EPYC).", "r²SCAN+rVV10 single point with independent-particle optics (3 atoms, 480 k-points, 1 k-point for the optics, 6 empty bands): 10 s on 4 vCPUs (AMD EPYC).", "Together these used 5.5 vCPU-minutes."]}}